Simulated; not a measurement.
{"formula": "YGeF7", "space_group": "P2_1", "property": "Seebeck coefficient against doping and temperature", "of": {"carriers": "holes"}, "method": {"name": "Boltzmann equation at a constant relaxation time, on r²SCAN's bands with spin–orbit coupling", "program": "The DFT code and BoltzTraP2 26.3.1", "known_error": "In our only tests with gaps over 1 eV in r²SCAN, on three oxides and TiCoSb, whose gaps reach 2.2 eV, it fell short of all 14 measured coefficients, typically by a third."}, "notes": ["BoltzTraP2 interpolated the bands from 99 k-points that symmetry leaves distinct, and misses further points near the edges by about 1 meV.", "Each mass is that of one parabolic band with as many holes and the same conductivity or Seebeck coefficient.", "While one sign of carrier conducts, the coefficient depends on how the relaxation time changes with energy, and not on its length. The second set of values has scattering in proportion to the density of states, which in doped crystals missed measurements by more, nearly always falling short, and sometimes had the wrong sign.", "Doping only moves the Fermi level in the static crystal's bands, which is crude at 10²¹ per cm³. Phonon drag and polarons are left out, and whether the crystal can be so doped or so heated isn't calculated.", "The remaining notes are on the crystal's structure and ground state.", "The gap of a halide in r²SCAN is typically 25 to 35% too narrow, by our tests."], "caution": "Some of these results are doubtful; see the notes after them.", "structure": {"cell": {"a": 5.806, "b": 5.371, "c": 7.852, "beta": 101.95}, "sites": [["Y", "2a", 0.1629, 0, 0.1879], ["Ge", "2a", 0.3075, 0.0146, 0.7216], ["F", "2a", 0.076, 0.6618, 0.0301], ["F", "2a", 0.0644, 0.8047, 0.7106], ["F", "2a", 0.1122, 0.2795, 0.7065], ["F", "2a", 0.262, 0.0053, 0.4893], ["F", "2a", 0.3616, 0.0275, 0.9551], ["F", "2a", 0.4806, 0.2643, 0.2628], ["F", "2a", 0.4574, 0.7319, 0.2781]], "relaxed_in": "r²SCAN", "starting_structure": "a guess, made by putting other elements into another crystal's structure, and relaxing or resizing it with learned potentials"}, "values": {"net_doping_per_cm3": [1e+18, 1e+19, 1e+20, 1e+21], "seebeck_coefficient_microvolt_per_K": {"300 K": [781, 583, 384, 182], "600 K": [834, 636, 437, 239], "900 K": [887, 689, 491, 295]}, "seebeck_coefficient_with_scattering_by_density_of_states_microvolt_per_K": {"300 K": [777, 578, 380, 177], "600 K": [844, 646, 448, 251], "900 K": [900, 702, 504, 309]}, "seebeck_coefficient_by_axis_microvolt_per_K": {"best conducting": {"300 K": [774, 575, 376, 172], "600 K": [815, 617, 418, 218], "900 K": [862, 664, 466, 269]}, "second": {"300 K": [847, 649, 452, 270], "600 K": [912, 713, 515, 316], "900 K": [937, 739, 540, 341]}, "third": {"300 K": [844, 646, 448, 254], "600 K": [921, 723, 525, 330], "900 K": [1009, 811, 613, 418]}}, "conductivity_over_relaxation_time_1e18_per_ohm_m_s": {"300 K": [0.00099, 0.0099, 0.098, 0.88], "600 K": [0.00054, 0.0054, 0.054, 0.5], "900 K": [0.00041, 0.0041, 0.041, 0.39]}, "conductivity_over_relaxation_time_by_axis_1e18_per_ohm_m_s": {"best conducting": {"300 K": [0.0027, 0.027, 0.26, 2.4], "600 K": [0.0013, 0.013, 0.13, 1.2], "900 K": [0.0009, 0.009, 0.089, 0.84]}, "second": {"300 K": [0.00022, 0.0022, 0.022, 0.22], "600 K": [0.00024, 0.0024, 0.024, 0.24], "900 K": [0.00024, 0.0024, 0.024, 0.24]}, "third": {"300 K": [7.1e-05, 0.00071, 0.007, 0.067], "600 K": [6.7e-05, 0.00067, 0.0067, 0.066], "900 K": [8.5e-05, 0.00085, 0.0085, 0.086]}}, "fermi_level_below_the_valence_band_top_eV": {"300 K": [-0.2, -0.14, -0.08, -0.02], "600 K": [-0.44, -0.32, -0.2, -0.08], "900 K": [-0.69, -0.51, -0.33, -0.15]}, "conductivity_mass_in_electron_masses": {"300 K": [28, 28, 29, 32], "600 K": [52, 52, 52, 56], "900 K": [69, 69, 69, 72]}, "seebeck_mass_in_electron_masses": {"300 K": [9.3, 9.3, 9.2, 8.2], "600 K": [7.0, 7.0, 6.9, 6.7], "900 K": [7.0, 7.0, 7.0, 7.0]}, "highest_power_factor_over_relaxation_time_1e10_W_per_m_K2_s": {"300 K": 3.0, "600 K": 2.8, "900 K": 3.4}, "doping_at_that_power_factor_per_cm3": {"300 K": 9e+20, "600 K": 1e+21, "900 K": 1e+21}, "seebeck_coefficient_at_that_power_factor_microvolt_per_K": {"300 K": 195, "600 K": 239, "900 K": 295}, "gap_of_these_bands_eV": 7.12}, "ground_state": {"method": "r²SCAN", "program": "dft", "energy_above_hull_meV_per_atom": 11, "magnetic_order": "none"}, "notes_on_the_results": {"notes": ["The holes are so heavy that they may hop rather than move in bands, which the calculation assumes.", "The bands have a gap of 7.12 eV, against a gap of 7.12 eV without spin–orbit coupling.", "Within 0.3 eV of their top, the valence bands have maxima at the zone-boundary point k = (0.5, 0, 0) (one valley), at Γ (one valley, 0.07 eV lower), at the zone-boundary point k = (0, 0, 0.5) (one valley, 0.17 eV lower), at the zone-boundary point k = (0.5, 0.5, 0) (one valley, 0.28 eV lower) and further off at other points. Here k is in the reciprocal axes of the conventional cell. Valleys with a barrier of under 15 meV between them count as one.", "The values without an axis are for grains of all orientations side by side. In so low a symmetry the axes are the conductivity's principal ones, which are found anew at each doping and temperature. It can conduct under 5% as well along the third as it does at best, so the coefficient there is of little use.", "The highest power factor is sought among the dopings of 10¹⁷ to 10²¹ per cm³ that give the coefficient the carriers' own sign, and leave the Fermi level within 0.5 eV of the gap. At 600 and 900 K it is still rising at one of those limits.", "The remaining notes are on the crystal's structure and ground state.", "The crystal lies 11 meV per atom above another structure of this formula, one built by analogy with a form of YPtF₇, in space group P2_1/c."]}, "run_times": {"this_property": ["r²SCAN+SOC single point with band energies, 2 runs (18 atoms, 36 k-points): 23 s (bands at 53 k-points) and 1.8 min (bands at 82 k-points) on 16 vCPUs.", "BoltzTraP2, band interpolation and Boltzmann transport (18 atoms, 36 bands, 99 irreducible k-points): 8 s on 4 vCPUs (Intel Xeon).", "BoltzTraP2, band interpolation and search for valleys (18 atoms, 36 bands, 99 irreducible k-points): 2 s on 4 vCPUs (Intel Xeon).", "Together these used 36 vCPU-minutes."]}}